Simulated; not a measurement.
{"formula": "Sc3In2Al", "space_group": "P4/mmm", "property": "magnetic ground state among collinear orders", "method": {"name": "r²SCAN", "program": "dft", "known_error": "On metals with no moment on V to Ni or in an f shell in our tests, it told rightly whether a magnet has a net moment or is an antiferromagnet in 4 of 7, gave moments to 7 of 18 that have no magnetic order, and made weak magnets' moments several times too large. Its competing phases and elements may have used any of our builds. Put on one zero, their energies agreed within 0.13 meV per atom in nine of ten, but about one magnetic run in fifty ended in another state."}, "notes": ["The moments are spins alone, and a site's is that within a sphere whose radius is about 0.4 of its atom's shortest bond.", "A label such as Sc1 counts that element's sites, in the structure's order.", "r²SCAN can give a metal moments that are too large, or that the real one lacks, and can choose the wrong order."], "caution": "Some of these results are doubtful; see the notes after them.", "values": {"magnetic_order": "antiferromagnetic", "kind_of_order_is_decided_in_this_method": false, "net_moment_μB_per_formula_unit": 0.0, "site_moments_μB": {"Sc1": [0.42, -0.42], "Sc2": [0.29, -0.29]}, "list_of_orders": [{"order": "the ground state's order (spins opposed in none of the Sc1–Sc1 pairs at 3.14 Å, all of the Sc2–Sc2 pairs at 4.03 Å and all of the Sc1–Sc2 pairs at 4.49 Å)", "energy_meV_per_magnetic_atom": -4.8}, {"order": "spins opposed in none of the Sc1–Sc1 pairs at 3.14 Å, all of the Sc2–Sc2 pairs at 4.03 Å and half of the Sc1–Sc2 pairs at 4.49 Å", "energy_meV_per_magnetic_atom": -3.9}, {"order": "spins opposed in none of the Sc1–Sc1 pairs at 3.14 Å, all of the Sc2–Sc2 pairs at 4.03 Å and none of the Sc1–Sc2 pairs at 4.49 Å", "energy_meV_per_magnetic_atom": -2.3}, {"order": "spins opposed in none of the Sc1–Sc1 pairs at 3.14 Å, none of the Sc2–Sc2 pairs at 4.03 Å and all of the Sc1–Sc2 pairs at 4.49 Å", "energy_meV_per_magnetic_atom": 0}]}, "structure": {"cell": {"a": 3.152, "c": 12.867}, "sites": [["Sc", "1a", 0, 0, 0], ["Sc", "2g", 0, 0, 0.3447], ["In", "2h", 0.5, 0.5, 0.1712], ["Al", "1d", 0.5, 0.5, 0.5]], "relaxed_in": "r²SCAN", "starting_structure": "a calculated one from the Alexandria database"}, "ground_state": {"method": "r²SCAN", "program": "dft", "energy_above_hull_meV_per_atom": 7}, "notes_on_the_results": {"notes": ["By their coarse meshes of k-points, the list's energies can be several meV off.", "The magnetic order is undecided, since the lowest states are too close to rank with confidence. One of them has a net moment of 0.5 μB per formula unit, and the values are for another. Spins are parallel out to 3.15 Å, and opposed in all of the Sc2–Sc2 pairs at 4.00 Å and in all of the Sc1–Sc2 pairs at 4.44 Å. The spins form alternating (001) layers, 4.0 to 4.4 Å apart.", "This is the lowest state found from 14 collinear starts. The list's distances and energies, per Sc, are from rougher runs with fewer k-points, on the structure relaxed from parallel spins. With the two compared states relaxed and with the full k-points, this state lies 5.0 meV per Sc below the state that parallel spins led to. Some spins of a parallel start turned over by themselves, so there is no relaxed parallel state to compare with. The list leaves out further states, from +13.1 up."]}}